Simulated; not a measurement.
{"formula": "Ti12Ga3Al", "space_group": "P4/mmm", "property": "altermagnetism and spin splitting", "method": {"name": "r²SCAN", "program": "dft", "known_error": "Its classing of a given order agreed with a second analysis for all 137 antiferromagnets in our tests, so it is as sure as the calculated order and structure."}, "caution": "The crystal's structure or ground state is in some doubt; see the notes after the results.", "structure": {"cell": {"a": 4.035, "c": 15.999}, "sites": [["Ti", "1a", 0, 0, 0], ["Ti", "1b", 0, 0, 0.5], ["Ti", "2g", 0, 0, 0.2481], ["Ti", "4i", 0, 0.5, 0.1245], ["Ti", "4i", 0, 0.5, 0.3737], ["Ga", "1c", 0.5, 0.5, 0], ["Ga", "2h", 0.5, 0.5, 0.249], ["Al", "1d", 0.5, 0.5, 0.5]], "relaxed_in": "r²SCAN", "starting_structure": "a calculated one from the Alexandria database"}, "values": {"is_altermagnet": false, "largest_spin_moment_within_a_sphere_μB": 0.49, "best_other_order_less_best_altermagnet_meV_per_magnetic_atom": -6.4}, "ground_state": {"method": "r²SCAN", "program": "dft", "energy_above_hull_meV_per_atom": 15, "magnetic_order": "antiferromagnetic"}, "notes_on_the_results": {"notes": ["In the calculated order, spins are opposed in all of the Ti4–Ti4 pairs at 2.85 Å and in all of the Ti5–Ti5 pairs at 2.85 Å. An element's sites are numbered as they come in the structure. The real crystal's pattern can be another.", "It isn't an altermagnet, since an inversion takes one spin's atoms to the other's, which makes the two spins' bands the same at every k-point. Of the orders that were searched, the best altermagnet lies 6.4 meV per magnetic atom higher. That compares the best order of each sort on the structure and k-points of the search's rougher runs, and so leaves out what each gains by relaxing.", "The remaining notes are on the crystal's structure and ground state.", "DFT often gives a metal weak moments that the real one lacks, so this one's may not be real."]}}